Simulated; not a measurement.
{"formula": "InSiSe3", "space_group": "C2/m", "property": "doping limits", "method": {"name": "r²SCAN+rVV10 supercells of the charged native defects, at one k-point, corrected for their size, and set against HSE06's band edges", "program": "VASP 6.6.1, with our DFT code for the band edges and the permittivity, and pydefect 0.10.1 for the correction", "known_error": "Where two crystals' limits differed by 0.75 eV or more, the one with the lower value had reached the higher measured carrier density in 26 of 26 p-type pairs, mostly against three oxides, and 36 of 47 n-type ones, and in wide gaps the limits can be too hopeful by 0.7 eV or more."}, "notes": ["The limits are from vacancies of In, Si and Se; the vacancy of a whole In₂ group; interstitial In, Si and Se; the antisites In on Si, In on Se, Si on In, Si on Se, Se on In and Se on Si. Net charges are in brackets, with any spin. The elements' usual charges are no guide here, so each is taken with its electrons paired at growing charges of both signs, up to one that is too great for it, and beyond 4 only as far as its ions' full charges lead. Unpaired electrons are tried where one of those states has a level for them. A listed state needn't be the defect's stable one anywhere in the gap, and at a high charge may include carriers that the host traps beside it. A defect that rebuilds its bonds in a way that wasn't calculated may cost less, which would make a limit too hopeful. No group was calculated as an interstitial. The supercell has 50 atoms, and its images lie 10.4 Å apart. There, at one mean-value k-point, away from Γ, VASP relaxed 208 defect structures with PBEsol, and then, with r²SCAN+rVV10, each defect's best at each charge that it held. A relaxation stops, often at its first step in the second functional, once it is predicted to gain under 4 meV more in the first or 8 meV in the second, and that gain is counted. One that runs out of steps may have up to 50 meV left. The size correction (after Kumagai and Oba) uses a static permittivity of 8.6 to 19.3 by axis.", "A limit is the Fermi level at which the first of these native defects costs nothing, and says nothing of whether a dopant dissolves or is shallow."], "caution": "Some of these results are doubtful; see the notes after them.", "values": {"host_band_gap_eV": 1.25, "p_type_limit_above_valence_band_eV": null, "n_type_limit_below_conduction_band_eV": 0.87, "growth_for_these_limits": "the best for each doping"}, "structure": {"cell": {"a": 13.063, "b": 3.724, "c": 10.424, "beta": 91.78}, "sites": [["In", "4i", 0.0912, 0, 0.4362], ["Si", "4i", 0.403, 0, 0.2054], ["Se", "4i", 0.1432, 0, 0.9197], ["Se", "4i", 0.3118, 0, 0.3888], ["Se", "4i", 0.4239, 0, 0.7574]], "relaxed_in": "r²SCAN+rVV10", "starting_structure": "a calculated one from the Alexandria database"}, "ground_state": {"method": "r²SCAN+rVV10", "program": "our DFT code", "energy_above_hull_meV_per_atom": 112, "magnetic_order": "none"}, "notes_on_the_results": {"notes": ["Aligned by the mean electrostatic potential, HSE06's valence-band top lies 0.16 eV below r²SCAN+rVV10's, and its conduction-band bottom 0.20 eV above r²SCAN+rVV10's, whose gap is 0.90 eV with the supercell's settings. The chemical potentials are bounded by the crystal's competing phases, calculated in our DFT code with r²SCAN+rVV10 at 0 K. Any lower form of its own formula is ignored. These energies put the crystal 59 meV per atom above its competing phases of other formulas, so it is taken as level with them, which narrows the chemical potentials' range or fixes them. No growth is in equilibrium with so unstable a crystal. Its own atoms' chemical potentials are on average 0.06 eV higher than those that are used, and one element's may be many times that, which could shift a limit either way.", "p-type limit: not settled, since the whole cell rearranged around the In vacancy (3+), one form of the Se vacancy (4+), the In₂ vacancy (4+), one form of In on Si (3+), Si on In (3+) and Si on Se (6+), which might pin first. The structures that did settle put it at −0.01 eV or more, counted from the valence-band top into the gap. Only with the Fermi level at that value would Si on In (+) cost nothing. This is with chemical potentials, counted from the elements at 0 K, of −0.58 eV for In, −0.05 eV for Si and −0.73 eV for Se, in equilibrium with solid InSe from the Materials Project, solid SiSe₂ (structure by analogy) and solid In₂Se₃ from the Materials Project. The limit depends on how stable solid SiSe₂ really is, for which only a predicted structure was used.", "In that growth, with the Fermi level at the valence-band top, the formation energies, in the order in which the donors would pin it, are 0.01 eV for Si on In (+), 0.54 eV for In on Si (3+), 0.21 eV for In on Si (+), 0.65 eV for interstitial In (3+), 0.47 eV for Si on In (2+, spin 1/2), 1.24 eV for Si on Se (4+), 0.73 eV for interstitial In (2+, spin 1/2), 2.00 eV for In on Se (5+), 1.78 eV for interstitial Si (4+), 0.92 eV for Si on Se (2+), 1.88 eV for the Se vacancy (4+), 1.52 eV for In on Se (3+), 1.11 eV for the Se vacancy (2+), 1.13 eV for the In vacancy (2+, spin 1/2), 1.72 eV for interstitial Si (3+, spin 1/2), 1.21 eV for In on Si (2+, spin 1/2), 1.23 eV for In on Se (2+, spin 1/2), 1.25 eV for interstitial Si (2+), 1.91 eV for Se on In (3+), 0.98 eV for interstitial In (+), 1.02 eV for In on Se (+), 4.19 eV for Se on Si (4+), 2.48 eV for interstitial Se (2+), 1.41 eV for Se on In (+), 1.49 eV for the In vacancy (+), 3.17 eV for Se on Si (2+) and 2.37 eV for interstitial Se (+, spin 1/2). Where a defect costs more at a greater charge, by these energies it never takes that charge with the Fermi level in the gap. For the Si vacancy (2+), the In₂ vacancy (2+), a lower form of interstitial Se (2+), interstitial Se (4+) and a lower form of Se on Si (4+) there is only a rough estimate from PBEsol, by which each would pin the Fermi level later. Si on In (+) has 3 Se at 2.33 Å and 1 In at 2.70 Å, where In had 5 Se at 2.75 to 2.94 Å and 1 In at 2.77 Å (of which 2 Se are now 3.41 Å away), and lies 0.9 Å off the site, and 3 In atoms have moved 0.7 Å off their sites.", "n-type limit: 0.87 eV, counted from the conduction-band bottom into the gap. With the Fermi level there, In on Si (−) costs nothing. This is with chemical potentials, counted from the elements at 0 K, of −0.55 eV for In, 0.00 eV for Si and −0.76 eV for Se, in equilibrium with elemental Si, solid InSe from the Materials Project and solid SiSe₂ (structure by analogy). The limit depends on how stable solid SiSe₂ really is, for which only a predicted structure was used.", "In that growth, with the Fermi level at the conduction-band bottom, the formation energies, in the order in which the acceptors would pin it, are −0.87 eV for In on Si (−), −0.89 eV for the In vacancy (3−), −0.77 eV for the In₂ vacancy (4−), −0.33 eV for the In vacancy (2−, spin 1/2), −0.07 eV for the In₂ vacancy (3−, spin 1/2), −0.02 eV for the In vacancy (−), 0.50 eV for the Si vacancy (4−), 0.52 eV for Si on Se (2−), 0.59 eV for the Se vacancy (2−), 0.92 eV for Se on In (3−), 0.69 eV for the In₂ vacancy (2−, spin 1), 1.39 eV for the Se vacancy (4−), 1.06 eV for the Si vacancy (3−, spin 1/2), 1.32 eV for In on Se (3−), 2.06 eV for Se on Si (4−), 1.09 eV for Se on In (2−, spin 1/2), 1.73 eV for Se on Si (3−, spin 1/2), 0.70 eV for the Se vacancy (−, spin 1/2), 1.42 eV for Se on Si (2−), 0.89 eV for Si on In (−), 1.81 eV for the Si vacancy (2−, spin 1), 1.83 eV for interstitial Si (2−), 0.92 eV for Si on Se (−, spin 1/2), 0.96 eV for In on Se (−), 1.35 eV for Se on In (−), 1.72 eV for the In₂ vacancy (−, spin 3/2), 1.96 eV for interstitial Si (−, spin 1/2), 2.24 eV for Se on Si (−, spin 1/2), 2.44 eV for interstitial In (−) and 2.63 eV for the Si vacancy (−, spin 1/2). Where a defect costs more at a greater charge, by these energies it never takes that charge with the Fermi level in the gap. In on Si (−) has 4 Se at 2.57 to 2.63 Å, where Si had 4 Se at 2.28 to 2.34 Å.", "Se on Si (3+) is left out, since it doesn't hold that charge here, and takes electrons from the valence band or from distant atoms. The Si vacancy (4+), the Se vacancy (3−), the In₂ vacancy (6−), the In₂ vacancy (5−), interstitial In (3−), interstitial In (2−), interstitial Si (4−), interstitial Se (2−), interstitial Se (4−), interstitial Se (−), interstitial Se (3−), In on Si (3−), In on Si (2−), In on Se (2−), Si on In (3−), Si on In (2−), Si on Se (4−), Si on Se (3−), Se on In (5−), Se on In (4−) and Se on Si (6−) are left out, since each doesn't hold that charge here, and gives electrons to the conduction band or to distant atoms. Whether a defect holds a charge was tested only in PBEsol or r²SCAN, so a state that is left out might be held with the Fermi level between r²SCAN's band edge and HSE06's. A hole or an electron in a wide orbital that is made of a band's own states is taken to move with that band's edge from r²SCAN to HSE06. The formation energies above include that change, which is 0.31 eV for the In vacancy (+), 0.16 eV for the In vacancy (2+, spin 1/2), 0.20 eV for In on Si (2+, spin 1/2), 0.16 eV for Si on In (2+, spin 1/2), 0.16 eV for the Si vacancy (2−, spin 1), 0.16 eV for the Si vacancy (−, spin 1/2), 0.16 eV for the Si vacancy (3−, spin 1/2), 0.40 eV for the Se vacancy (4−), 0.16 eV for the In₂ vacancy (2−, spin 1), 0.16 eV for the In₂ vacancy (−, spin 3/2), 0.16 eV for the In₂ vacancy (3−, spin 1/2), 0.40 eV for interstitial Si (2−), 0.20 eV for interstitial Si (−, spin 1/2) and 0.40 eV for Si on In (−).", "The remaining notes are on the crystal's structure and ground state.", "The crystal lies 112 meV per atom above another structure of this formula, one built by analogy with a form of InSiTe₃, in space group P-31m.", "At its size, the gap in r²SCAN+rVV10 is typically 20 to 40% too narrow, by our tests, and can be under half the real one."]}, "run_times": {"this_property": ["Our DFT code, r²SCAN single point, 2 runs (10 atoms): 14 s (40 k-points) and 23 s (160 k-points) on 4 vCPUs (AMD EPYC).", "Our DFT code, r²SCAN single point with band energies (10 atoms, 40 k-points, bands at 100 k-points): 13 s on 16 vCPUs (AMD EPYC).", "Our DFT code, r²SCAN single point with band energies, 2 runs (10 atoms, 40 k-points): 21 s (bands at 54 k-points) and 25 s (bands at 50 k-points) on 4 vCPUs (AMD EPYC).", "Our DFT code, HSE06 single point with band energies (10 atoms, 80 k-points, bands at 4 k-points): 3.2 min on 16 vCPUs (AMD EPYC).", "Our DFT code, r²SCAN single point with band energies (10 atoms, 96 k-points, bands at 4 k-points): 28 s on 4 vCPUs (Intel Xeon).", "Our DFT code, r²SCAN DFPT Γ-point phonons, permittivity and Born charges with their ground state (10 atoms, 96 k-points, further k-points of its own for the field's response): 44 s on 16 vCPUs (AMD EPYC).", "pydefect, finite-size charge corrections, 269 runs: 1 to 3 s each on 4 vCPUs, summing to 9.8 min.", "Its runs, timed or not, include those on the perfect crystal, and any on an element, but not those behind its hull of competing phases."]}}